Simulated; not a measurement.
{"material": "amorphous SiO₂/largely crystalline HfO₂ with an oxide layer of 50% Mg and 50% W, at 3.6×10¹⁴ cations/cm²", "family": "thinner and thicker dipole layers between amorphous silica and largely crystalline hafnia", "design": {"dopant": "Mg", "codopant": "W", "share": 50, "cations": 4}, "added_cations_1e14_per_cm2": {"Mg": 1.81, "W": 1.81}, "method": "Learned potentials made this structure. NEP89 quenched the two films, and PET-MAD relaxed them, and then, with every mass set to 25 u, melted the middle of the stack at 5000 K, held it at 3200 K for 4.5 ps, cooled it to 1400 K in 9 ps and then to 100 K, and relaxed it. r²SCAN at 500 eV (PAW, Γ point, dipole correction) then relaxed it for up to 12 steps, towards 0.12 eV/Å. Atoms tagged 0 stayed where the potentials put them, and those tagged 2 moved as one body. The undoped stacks' and crystalline oxides' values were calculated beforehand in the DFT code, with the same PAW files. A threshold shift is the vacuum step of a blank, which is the same stack with a layer of HfO₂, less this stack's. The blank's layer has as many cations as this one. What HSE06 adds to the blank is taken from a blank with eight. No cell was tested for whether bonds still join the silica to the hafnia.", "check_against_measurements": "At this dose the method failed its check. With La, Al and Y, mean shifts from the blank were 0.165 V off, where predicting no shift gives 0.166, though the three came out in the measured order. From the stack with no layer, which wasn't the check's zero, they were 0.05 V off. The measured values were interpolated or scaled from other doses, and the other elements and quantities are unchecked at this one. Measured with Mg alone, in other stacks: −0.2 V (Ritzenthaler et al., ICICDT 2015) and −0.5 V (Sato et al., VLSI Symposium 2008), both at unknown doses. No measured shift was compared for W.", "limits": "There is no silicon channel, gate metal or fixed charge, and the layer was put at the interface by hand. The potentials have no explicit long-range electrostatics. PET-MAD's energies favour large dipoles more than r²SCAN's do, so it probably exaggerates differences between layers. The slab's free faces can set its gap. The melt's height is fixed by an assumed volume for each oxide, which the added thickness mostly repeats.", "note": "This is one small glass. Its step scatters from glass to glass by 0.6 to 1.2 V, depending on the layer, so only the mean of many is a prediction. A state's shares are as the DFT code divides it among the atoms, and another division would give other shares.", "zero_of_the_shifts": "The blank only adds HfO₂ to HfO₂, which should shift nothing, yet its vacuum step lies 0.21 ± 0.05 V from that of the stack with no layer, for an unknown cause. So the zero of these shifts is unsure by about that much, and those from the blank were mostly more negative than the measured ones.", "threshold_shift_of_all_cells_V": {"mean": -0.209, "standard_error": 0.069, "cells": 128, "mean_from_the_stack_with_no_layer": 0.004}, "r2SCAN": {"vacuum_step_hafnia_less_silica_eV": -1.263, "slab_gap_eV": 2.964, "highest_filled_state_shares": {"Si": 0.0, "O": 0.95, "Hf": 0.05, "W": 0.0, "Mg": 0.0}, "lowest_empty_state_shares": {"Si": 0.02, "O": 0.39, "Hf": 0.02, "W": 0.58, "Mg": 0.0}, "threshold_shift_V": -0.953, "largest_force_left_eV_per_angstrom": 0.071, "dopants": {"Mg": {"effective_coordination_number": 4.51, "oxygen_bond_angstrom": 2.019, "share_of_its_oxygens_on_Si": 0.3, "share_of_its_oxygens_on_Hf": 0.8}, "W": {"effective_coordination_number": 4.31, "oxygen_bond_angstrom": 1.805, "share_of_its_oxygens_on_Si": 0.44, "share_of_its_oxygens_on_Hf": 0.33}}, "Si_O_Si_bridges": 40, "oxygens_on_one_Si": 16, "O_O_bonds": 0}, "structure_from_the_learned_potentials": {"cell_angstrom": [10.5, 10.5, 28.0], "elements": "Si O Si Si Si O O Si O O Si O O O O O Si O Si O O O O Si O Si Si O O O O Si O O O Si Si Si O O O Si Si Si Si O Si O O O O O O Si O O Si O O O O O O O O O Si O O Si O O Hf Hf O O O O Hf O Hf O O O O O O O Hf O O O O Hf Hf O O O Hf Hf O O Hf Hf O O O Hf O O O O O O O Hf Hf O Hf O O O O O O O O Hf O Hf O Hf Hf O O Hf O Hf O Hf O Hf Hf O W O O O O O Mg W O O Mg O", "tags": "000101000001100001110101011000110100001110110110101011000011010011101011212221211122111211212222122122212211221122212211112211121211211221221111111111111111", "positions_angstrom": [[4.517, 4.554, 6.199], [3.075, 4.313, 6.893], [4.161, 9.939, 6.217], [6.808, 5.111, 16.692], [8.043, 7.101, 6.282], [4.167, 0.549, 10.268], [4.951, 3.144, 5.543], [3.866, 0.668, 8.697], [1.1, 3.578, 8.559], [8.564, 9.489, 8.648], [5.426, 1.963, 6.56], [9.703, 0.28, 10.587], [8.403, 0.659, 12.835], [9.339, 2.092, 8.288], [1.422, 2.11, 6.452], [8.844, 5.83, 5.686], [1.598, 0.598, 7.033], [3.683, 6.703, 11.146], [4.498, 9.781, 11.196], [7.746, 9.243, 11.313], [9.036, 8.365, 6.344], [2.242, 2.748, 16.903], [6.899, 2.22, 7.125], [9.09, 5.602, 13.637], [2.257, 0.732, 8.511], [5.24, 7.11, 10.807], [8.94, 9.384, 10.202], [7.51, 6.721, 7.78], [4.508, 1.939, 7.914], [8.569, 0.456, 6.391], [1.438, 7.363, 12.352], [10.488, 7.992, 12.091], [5.689, 4.797, 7.306], [5.499, 10.328, 12.381], [2.621, 10.382, 5.997], [6.006, 6.187, 8.079], [9.541, 4.578, 6.401], [8.461, 1.982, 6.906], [5.195, 8.656, 10.275], [5.803, 6.124, 9.666], [10.009, 8.183, 10.543], [9.264, 9.726, 7.181], [2.715, 3.421, 13.224], [0.2, 5.133, 16.325], [1.624, 3.633, 7.006], [3.235, 9.165, 11.987], [9.907, 0.458, 12.176], [5.227, 0.574, 5.745], [6.028, 7.153, 12.21], [0.638, 4.596, 6.142], [0.191, 1.841, 12.39], [5.017, 7.252, 7.358], [10.43, 9.515, 12.756], [3.028, 7.579, 12.373], [9.304, 4.631, 8.035], [4.519, 5.859, 5.208], [5.155, 7.275, 5.731], [0.322, 10.137, 7.225], [7.544, 5.738, 14.048], [3.801, 7.132, 13.718], [6.736, 7.377, 5.347], [1.558, 4.055, 12.247], [4.384, 8.617, 5.31], [4.37, 9.854, 7.856], [9.498, 6.886, 12.738], [9.933, 3.578, 10.526], [0.069, 3.426, 12.006], [8.979, 3.137, 5.884], [1.794, 5.446, 16.324], [10.008, 3.449, 8.92], [2.019, 2.494, 14.295], [9.531, 4.185, 13.011], [3.676, 2.969, 21.271], [1.968, 6.716, 18.308], [8.92, 1.558, 20.786], [3.679, 1.596, 22.746], [1.929, 4.087, 20.969], [3.66, 2.676, 19.167], [0.178, 2.972, 21.267], [9.06, 8.649, 16.944], [5.457, 2.106, 18.441], [10.458, 1.008, 17.514], [5.425, 1.558, 20.785], [3.674, 6.856, 22.717], [2.068, 8.129, 17.01], [0.222, 8.121, 19.028], [1.02, 10.346, 15.475], [1.932, 9.343, 20.957], [5.301, 6.819, 18.606], [7.226, 2.768, 19.17], [7.177, 4.417, 22.79], [10.415, 5.882, 17.795], [3.674, 4.414, 22.792], [0.18, 8.226, 21.238], [5.425, 5.565, 22.355], [8.925, 4.084, 20.975], [7.687, 8.414, 13.984], [3.683, 9.652, 22.776], [8.93, 0.302, 22.363], [1.836, 1.849, 18.649], [5.425, 4.084, 20.98], [0.179, 4.417, 22.784], [7.18, 8.223, 21.242], [3.564, 4.258, 16.323], [0.176, 6.856, 22.709], [5.422, 6.812, 20.763], [3.713, 4.406, 14.113], [8.978, 7.202, 18.508], [5.434, 9.341, 20.96], [1.929, 6.816, 20.759], [3.655, 5.588, 17.972], [3.594, 7.911, 19.135], [7.174, 1.598, 22.747], [0.181, 9.654, 22.776], [0.179, 1.598, 22.737], [8.849, 1.644, 18.684], [3.681, 8.224, 21.239], [7.174, 6.857, 22.718], [7.538, 2.045, 15.258], [2.202, 10.471, 18.173], [7.874, 6.356, 16.873], [9.348, 1.658, 14.892], [8.921, 6.813, 20.76], [7.184, 9.653, 22.781], [6.236, 5.087, 18.213], [5.476, 5.497, 15.749], [8.141, 10.34, 18.931], [1.928, 5.565, 22.348], [7.552, 3.824, 16.125], [7.174, 2.97, 21.273], [0.104, 2.758, 19.225], [6.926, 9.71, 17.559], [8.927, 5.564, 22.35], [5.612, 4.617, 12.066], [7.138, 7.944, 19.059], [5.432, 0.302, 22.364], [1.933, 1.56, 20.784], [0.673, 1.845, 15.603], [8.929, 9.342, 20.958], [1.932, 0.302, 22.362], [4.977, 2.917, 16.712], [0.611, 9.558, 17.167], [5.413, 5.904, 13.685], [7.401, 1.227, 17.073], [7.152, 9.836, 13.11], [10.315, 3.622, 16.263], [6.38, 2.509, 13.608], [3.697, 2.549, 12.2], [6.732, 0.116, 14.736], [5.449, 8.243, 17.182], [3.738, 9.316, 17.703], [5.53, 2.848, 12.088], [9.929, 5.957, 15.069], [5.221, 0.161, 18.087], [8.518, 7.438, 15.421], [6.378, 2.246, 10.736]]}, "structure_after_r2SCAN": {"cell_angstrom": [10.5, 10.5, 28.0], "elements": "Si O Si Si Si O O Si O O Si O O O O O Si O Si O O O O Si O Si Si O O O O Si O O O Si Si Si O O O Si Si Si Si O Si O O O O O O Si O O Si O O O O O O O O O Si O O Si O O Hf Hf O O O O Hf O Hf O O O O O O O Hf O O O O Hf Hf O O O Hf Hf O O Hf Hf O O O Hf O O O O O O O Hf Hf O Hf O O O O O O O O Hf O Hf O Hf Hf O O Hf O Hf O Hf O Hf Hf O W O O O O O Mg W O O Mg O", "tags": "000101000001100001110101011000110100001110110110101011000011010011101011212221211122111211212222122122212211221122212211112211121211211221221111111111111111", "positions_angstrom": [[4.517, 4.554, 6.199], [3.075, 4.313, 6.893], [4.161, 9.939, 6.217], [6.773, 5.124, 16.748], [8.043, 7.101, 6.282], [4.164, 0.554, 10.264], [4.951, 3.144, 5.543], [3.866, 0.668, 8.697], [1.1, 3.578, 8.559], [8.564, 9.489, 8.648], [5.426, 1.963, 6.56], [9.74, 0.288, 10.564], [8.442, 0.665, 12.811], [9.339, 2.092, 8.288], [1.422, 2.11, 6.452], [8.844, 5.83, 5.686], [1.598, 0.598, 7.033], [3.711, 6.704, 11.189], [4.512, 9.786, 11.188], [7.788, 9.238, 11.301], [9.036, 8.365, 6.344], [2.195, 2.797, 16.945], [6.899, 2.22, 7.125], [9.1, 5.654, 13.635], [2.257, 0.732, 8.511], [5.258, 7.118, 10.821], [8.982, 9.387, 10.193], [7.51, 6.721, 7.78], [4.508, 1.939, 7.914], [8.569, 0.456, 6.391], [1.458, 7.362, 12.369], [10.52, 8.009, 12.081], [5.689, 4.797, 7.306], [5.531, 10.344, 12.337], [2.621, 10.382, 5.997], [6.006, 6.187, 8.079], [9.541, 4.578, 6.401], [8.461, 1.982, 6.906], [5.193, 8.652, 10.266], [5.807, 6.134, 9.668], [10.065, 8.196, 10.522], [9.264, 9.726, 7.181], [2.714, 3.422, 13.252], [0.191, 5.195, 16.324], [1.624, 3.633, 7.006], [3.255, 9.174, 11.991], [9.94, 0.474, 12.153], [5.227, 0.574, 5.745], [6.043, 7.192, 12.231], [0.638, 4.596, 6.142], [0.195, 1.869, 12.384], [5.017, 7.252, 7.358], [10.484, 9.537, 12.727], [3.044, 7.597, 12.397], [9.304, 4.631, 8.035], [4.519, 5.859, 5.208], [5.155, 7.275, 5.731], [0.322, 10.137, 7.225], [7.553, 5.77, 14.058], [3.812, 7.166, 13.752], [6.736, 7.377, 5.347], [1.581, 4.066, 12.25], [4.384, 8.617, 5.31], [4.37, 9.854, 7.856], [9.506, 6.921, 12.716], [9.942, 3.598, 10.526], [0.083, 3.456, 12.009], [8.979, 3.137, 5.884], [1.784, 5.488, 16.3], [10.008, 3.449, 8.92], [1.984, 2.521, 14.323], [9.565, 4.24, 13.014], [3.639, 3.016, 21.315], [1.938, 6.774, 18.343], [8.882, 1.605, 20.83], [3.641, 1.643, 22.79], [1.892, 4.134, 21.013], [3.618, 2.719, 19.209], [0.14, 3.019, 21.311], [9.007, 8.677, 16.994], [5.408, 2.135, 18.493], [10.429, 1.061, 17.553], [5.388, 1.605, 20.829], [3.637, 6.903, 22.761], [2.025, 8.177, 17.039], [0.186, 8.16, 19.071], [0.958, 10.394, 15.504], [1.894, 9.39, 21.001], [5.265, 6.864, 18.65], [7.185, 2.802, 19.204], [7.14, 4.464, 22.834], [10.403, 5.947, 17.791], [3.636, 4.461, 22.836], [0.143, 8.273, 21.282], [5.388, 5.612, 22.399], [8.888, 4.13, 21.019], [7.727, 8.466, 14.012], [3.645, 9.699, 22.82], [8.892, 0.349, 22.407], [1.794, 1.892, 18.689], [5.387, 4.131, 21.024], [0.142, 4.464, 22.828], [7.142, 8.27, 21.286], [3.532, 4.295, 16.358], [0.139, 6.903, 22.753], [5.385, 6.858, 20.807], [3.71, 4.417, 14.13], [8.952, 7.237, 18.548], [5.397, 9.388, 21.004], [1.892, 6.863, 20.803], [3.614, 5.639, 17.997], [3.558, 7.955, 19.167], [7.137, 1.645, 22.791], [0.144, 9.701, 22.82], [0.142, 1.644, 22.781], [8.806, 1.695, 18.728], [3.644, 8.271, 21.283], [7.137, 6.904, 22.762], [7.483, 2.072, 15.293], [2.161, 10.515, 18.207], [7.847, 6.361, 16.927], [9.296, 1.721, 14.922], [8.884, 6.86, 20.804], [7.146, 9.7, 22.825], [6.174, 5.115, 18.258], [5.47, 5.514, 15.773], [8.135, 10.383, 18.988], [1.891, 5.612, 22.392], [7.515, 3.826, 16.206], [7.137, 3.017, 21.317], [0.062, 2.81, 19.264], [6.896, 9.739, 17.643], [8.889, 5.611, 22.394], [5.559, 4.683, 12.051], [7.107, 7.98, 19.104], [5.395, 0.349, 22.408], [1.895, 1.607, 20.828], [0.624, 1.897, 15.638], [8.892, 9.388, 21.002], [1.895, 0.349, 22.406], [4.927, 2.933, 16.755], [0.568, 9.611, 17.195], [5.407, 5.93, 13.704], [7.368, 1.213, 17.094], [7.182, 9.85, 13.084], [10.284, 3.688, 16.27], [6.42, 2.616, 13.599], [3.706, 2.533, 12.255], [6.706, 0.188, 14.655], [5.426, 8.276, 17.219], [3.702, 9.365, 17.73], [5.523, 2.909, 12.096], [9.921, 6.025, 15.075], [5.185, 0.19, 18.158], [8.465, 7.448, 15.467], [6.356, 2.32, 10.731]]}, "run_times": ["melt and quench of 2 cells with the learned potential PET-MAD, 64 runs (156 atoms): 2,168 to 6,032 s each on 4 vCPUs (AMD EPYC, Intel Xeon).", "r²SCAN relaxation, 128 runs (156 atoms): 76 to 901 s each on 16 vCPUs (AMD EPYC, Intel Xeon).", "HSE06 single point, 4 runs (156 atoms): 387 to 695 s each on 16 vCPUs (AMD EPYC)."]}